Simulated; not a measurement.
{"formula": "Zr5TiZn6", "space_group": "Cmmm", "property": "electric field gradients and quadrupole couplings", "method": {"name": "r²SCAN", "program": "dft", "known_error": "In our tests on 74 crystals, none a known magnet or with a U, 83 quadrupole couplings lay typically 10% from the measured ones, but small ones can be far off, and in four salts with nearly degenerate d orbitals Fe's Mössbauer splittings were mostly 1.6 to 3 times too large."}, "notes": ["The gradients are for atoms at rest. Vzz is the tensor's principal value of largest size. A coupling is the size of eQVzz/h, for the isotope's tabulated quadrupole moment Q (Stone, IAEA, INDC(NDS)-0833, 2021). A site's number counts its element's sites in the structure's order.", "The gradients are those of the magnetic state, whose order, uneven filling of the orbitals or slight distortion can give a site a gradient or an asymmetry that the structure's symmetry forbids. Where it makes a site's atoms differ, the largest is given. An NQR line leaves out the hyperfine field of that order, which would split it."], "caution": "Some of these results are doubtful; see the notes after them.", "structure": {"cell": {"a": 4.653, "b": 13.961, "c": 6.592}, "sites": [["Zr", "2a", 0, 0, 0], ["Zr", "4i", 0, 0.3306, 0], ["Zr", "4j", 0, 0.3346, 0.5], ["Ti", "2d", 0, 0, 0.5], ["Zn", "4l", 0, 0.5, 0.2571], ["Zn", "8n", 0, 0.1619, 0.2588]], "relaxed_in": "r²SCAN", "starting_structure": "a calculated one from the Alexandria database"}, "values": {"sites": {"Zr1": {"Vzz_1e21_V_per_m2": -0.99, "asymmetry": 0.75, "isotope": "91Zr", "quadrupole_coupling_size_MHz": 4.2, "highest_NQR_line_MHz": 1.16}, "Zr2": {"Vzz_1e21_V_per_m2": 0.74, "asymmetry": 0.71, "isotope": "91Zr", "quadrupole_coupling_size_MHz": 3.13, "highest_NQR_line_MHz": 0.869}, "Zr3": {"Vzz_1e21_V_per_m2": -0.44, "asymmetry": 0.32, "isotope": "91Zr", "quadrupole_coupling_size_MHz": 1.85, "highest_NQR_line_MHz": 0.545}, "Ti": {"Vzz_1e21_V_per_m2": -0.67, "asymmetry": 0.08, "isotope": "49Ti", "quadrupole_coupling_size_MHz": 3.99, "highest_NQR_line_MHz": 0.854}, "Zn1": {"Vzz_1e21_V_per_m2": -0.09, "asymmetry": 0.09, "Vzz_axis": "along b", "isotope": "67Zn", "quadrupole_coupling_size_MHz": 0.276, "highest_NQR_line_MHz": 0.083}, "Zn2": {"Vzz_1e21_V_per_m2": -0.26, "asymmetry": 0.5, "Vzz_axis": "at 19° to its shortest bond (to Ti)", "isotope": "67Zn", "quadrupole_coupling_size_MHz": 0.759, "highest_NQR_line_MHz": 0.218}}}, "ground_state": {"method": "r²SCAN", "program": "dft", "energy_above_hull_meV_per_atom": 15, "magnetic_order": "antiferromagnetic", "kind_of_order_is_decided_in_this_method": false}, "notes_on_the_results": {"notes": ["At Zn1, a coarser mesh of k-points changes the gradient by 10%.", "At Zn2, a coarser mesh of k-points changes the gradient by 5%.", "At Zr1, Zr2, Zr3 and Ti, a coarser mesh of k-points may change the gradient by up to a quarter, or by 0.04 × 10²¹ V/m² where it is small.", "The remaining notes are on the crystal's structure and ground state.", "The magnetic order is undecided, since the lowest states are too close to rank with confidence. Only some starts reach its moments, and DFT often gives such a metal moments that the real one lacks, so this one's may not be real."]}, "run_times": {"this_property": ["r²SCAN single point with electric field gradients, 2 runs (24 atoms, spin-polarised): 1.9 min (216 k-points) and 3.4 min (480 k-points) on 16 vCPUs (AMD EPYC)."]}}